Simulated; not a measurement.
{"formula": "Nb2V3Mo2", "space_group": "R-3m", "property": "relaxed structure and formation energy", "method": {"name": "r²SCAN", "program": "dft", "known_error": "On magnetic metals in our tests, it missed measured formation enthalpies by 0.08 eV per atom and volumes by 2% on average. Its competing phases and elements may have used any of our builds. Put on one zero, their energies agreed within 0.13 meV per atom in nine of ten, but about one magnetic run in fifty ended in another state."}, "notes": ["A learned potential took the relaxation's first steps, and DFT finished it. No distortion of lower symmetry was looked for, except any that an order of spins or orbitals brings, so the crystal may be unstable against one.", "The hull is built from a list of measured and predicted phases of these elements, in the same method. Most of those were relaxed by a learned potential and then loosely by DFT, which in a few left the potential's cell as it was.", "In our tests the cohesive energies of 22 transition metals missed by 0.4 eV per atom on average, and a compound carries its elements' errors in proportion.", "The states at the Fermi level are averaged over about 0.1 eV.", "A label such as V1 counts that element's sites, in the structure's order.", "The formation energy is relative to bcc Nb, bcc V and bcc Mo.", "Our list of phases has no other structure of this formula, so none was compared."], "caution": "Some of these results are doubtful; see the notes after them.", "structure": {"cell": {"a": 4.435, "c": 18.959}, "sites": [["Nb", "6c", 0, 0, 0.4267], ["V", "3a", 0, 0, 0], ["V", "6c", 0, 0, 0.146], ["Mo", "6c", 0, 0, 0.2838]], "relaxed_in": "r²SCAN", "before_relaxation": {"source": "a calculated one from the Alexandria database", "space_group": "R-3m", "cell": {"a": 4.467, "c": 18.926}, "sites": [["Nb", "6c", 0, 0, 0.4269], ["V", "3a", 0, 0, 0], ["V", "6c", 0, 0, 0.1462], ["Mo", "6c", 0, 0, 0.2837]]}}, "values": {"formation_energy_eV_per_atom": -0.043, "energy_above_hull_meV_per_atom": 67, "cohesive_energy_eV_per_atom": 5.49, "band_gap_eV": 0.0, "states_at_fermi_level_per_eV_per_atom": 0.92, "unenhanced_sommerfeld_coefficient_mJ_per_K2_per_mol_of_atoms": 2.18, "density_g_per_cm3": 8.18, "volume_Å3_per_atom": 15.38, "magnetic_order": "antiferromagnetic", "kind_of_order_is_decided_in_this_method": false, "net_moment_μB_per_formula_unit": 0.0, "dimensions_of_bonding": 3, "is_polar": false, "nearest_neighbours_Å": {"V–Mo": 2.61, "Nb–Mo": 2.69}, "neighbours": {"Nb": "4 Mo (3 at 2.69 and 1 at 2.71 Å), 9 V (3 at 2.75, 3 at 3.11 and 3 at 3.12 Å) and 1 Nb at 2.78 Å", "V1": "6 Mo at 2.73 Å, 2 V at 2.77 Å and 6 Nb at 3.11 Å", "V2": "4 Mo (1 at 2.61 and 3 at 3.15 Å), 4 V (3 at 2.68 and 1 at 2.77 Å) and 6 Nb (3 at 2.75 and 3 at 3.12 Å)", "Mo": "7 V (1 at 2.61, 3 at 2.73 and 3 at 3.15 Å), 4 Nb (3 at 2.69 and 1 at 2.71 Å) and 3 Mo at 3.18 Å"}, "lowest_mixture_of_other_formulas": [{"formula": "Nb2V3Mo", "space_group": "R-3m", "share_of_atoms": 0.643, "formation_energy_eV_per_atom": -0.1, "structure_is_from": "Alexandria"}, {"formula": "VMo", "space_group": "Pm-3m", "share_of_atoms": 0.214, "formation_energy_eV_per_atom": -0.13, "structure_is_from": "OQMD"}, {"formula": "NbMo", "space_group": "Pm-3m", "share_of_atoms": 0.143, "formation_energy_eV_per_atom": -0.13, "structure_is_from": "OQMD"}], "energy_above_that_mixture_meV_per_atom": 67}, "notes_on_the_results": {"notes": ["The magnetic order is undecided, since the lowest states are too close to rank with confidence. DFT often gives a metal weak moments that the real one lacks, so this one's may not be real.", "In its magnetic order, a distortion strains the crystal by up to 1.3%, which is averaged out in the structure that is given."]}, "run_times": {"relaxation_and_ground_state": ["The learned potential PET-OMat, first guess at the structure, which DFT may not use (7 atoms): 11 s on 4 vCPUs (AMD EPYC).", "r²SCAN single point, 7 runs: from 8 s (7 atoms, 108 k-points, spin-polarised) to 33 s (7 atoms, 864 k-points, spin-polarised) on 4 vCPUs (AMD EPYC), summing to 1.8 min.", "r²SCAN single point, 5 runs (spin-polarised): from 13 s (14 atoms, 160 k-points, light settings) to 38 s (28 atoms, 80 k-points, light settings) on 16 vCPUs (AMD EPYC), summing to 1.8 min.", "r²SCAN relaxation, 3 runs (spin-polarised): from 12 s (7 atoms, 392 k-points, 6 steps) to 48 s (14 atoms, 432 k-points, 5 steps) on 16 vCPUs (AMD EPYC), summing to 90 s.", "r²SCAN single point, 2 runs (spin-polarised, light settings): 47 s (14 atoms, 169 k-points) and 86 s (7 atoms, 320 k-points) on 4 vCPUs (AMD EPYC).", "r²SCAN single point, 2 runs (14 atoms, spin-polarised, light settings): 32 s (160 k-points) and 59 s (196 k-points) on 16 vCPUs (AMD EPYC).", "r²SCAN single point with band energies (14 atoms, 432 k-points, bands at 276 k-points, spin-polarised): 38 s on 16 vCPUs (AMD EPYC).", "Together these used 1.7 vCPU-hours."]}}